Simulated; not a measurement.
{"formula": "CsRb2K2ReO6", "space_group": "C2/m", "property": "refractive index and optical absorption", "method": {"name": "r²SCAN by independent particles, moved to HSE06's gap, without excitons, local fields, phonons or spin–orbit coupling", "program": "dft", "known_error": "In our tests on 54 crystals with direct gaps over 1.2 eV, it missed the refractive index measured below the gap by 3% on average, while Abbe numbers were about a quarter too high, and absorption near the edge was often only half the measured."}, "notes": ["If p, d or f levels of Re form a band edge, spin–orbit coupling mixes them, which can brighten a weak or forbidden transition, though not one that parity forbids, and can shrink the spread between polarisations.", "The onsets share the error of HSE06's gap. In our tests on 25 oxides of early transition metals to which it gave 2 to 4 eV, HSE06 missed the measured gap, mostly an edge of absorption, by 0.4 eV on average, and was usually too wide.", "Coordinates of k are in the reciprocal axes of the conventional cell.", "The remaining notes are on the crystal's structure and ground state.", "The gap in r²SCAN is typically 20 to 30% too narrow, by our tests."], "values": {"refractive_index_at_long_wavelengths": 1.94, "electronic_permittivity": 3.77, "refractive_index_at_589_nm": 2.02, "refractive_index_at_589_nm_by_polarisation": {"along b": 1.99, "at 19° from a": 2.0, "at 37° from c": 2.06}, "birefringence_at_long_wavelengths": 0.05, "birefringence_at_589_nm": 0.068, "abbe_number": 16, "onset_of_direct_absorption_at_1_per_μm_eV": 3.96, "onset_above_band_gap_eV": 0.29, "onset_of_direct_absorption_at_10_per_μm_eV": 4.21, "direct_absorption_at_589_nm_per_μm": 0, "efficiency_of_an_ideal_solar_cell_0.5_μm_thick_by_direct_absorption_percent": 0.1}, "structure": {"cell": {"a": 6.481, "b": 10.991, "c": 6.476, "beta": 107.17}, "sites": [["Cs", "2a", 0, 0, 0], ["Rb", "4g", 0, 0.3324, 0], ["K", "4h", 0, 0.1661, 0.5], ["Re", "2d", 0, 0.5, 0.5], ["O", "4i", 0.3188, 0, 0.684], ["O", "8j", 0.1747, 0.3777, 0.6736]], "relaxed_in": "r²SCAN", "starting_structure": "a calculated one from the Open Quantum Materials Database"}, "ground_state": {"method": "r²SCAN", "program": "dft", "energy_above_hull_meV_per_atom": 9, "magnetic_order": "none"}, "notes_on_the_results": {"notes": ["Every transition is moved up by 0.97 eV, which makes the least direct gap 3.73 eV, as in HSE06. The band gap in HSE06 is 3.66 eV, and without phonons nothing is absorbed between the two.", "The transition across r²SCAN's least direct gap, at the zone-boundary point k = (0.5, 0.5, −0.5), is forbidden or nearly so: its Kane energy 2|p|²/m is under 0.01 eV. The first transition at that point whose mean Kane energy is 1 eV or more lies 0.62 eV higher.", "Some polarisation reaches 1 per μm at 3.94 eV, and at 4.05 eV all of them do, a spread of 0.11 eV. The first polarisation lies at 47° from c and the last along b, 90° apart.", "Up to 11 eV, the mean ε₂, smoothed by 0.1 eV, has peaks of 9.7 at 4.8 eV, 2.6 at 6.2 eV, 2.2 at 8.1 eV and 2.6 at 9.6 eV.", "Spin–orbit coupling, which is left out, narrows the band gap by 0.06 eV, but hardly changes the least direct one."]}, "run_times": {"this_property": ["HSE06 single point with band energies (12 atoms, 45 k-points, bands at 6 k-points): 21 s on 16 vCPUs (Intel Xeon).", "r²SCAN single point with independent-particle optics (12 atoms, 84 k-points, 97 bands, k·p interpolation between the k-points): 62 s on 4 vCPUs (Intel Xeon).", "r²SCAN single point with independent-particle optics (12 atoms, 84 k-points, 1 k-point for the optics, 27 empty bands): 23 s on 4 vCPUs (Intel Xeon).", "Together these used 11 vCPU-minutes."]}}